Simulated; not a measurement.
{"formula": "Sr5(PO4)3F", "space_group": "P6_3/m", "property": "core-level shift in X-ray photoemission", "of": {"line": "Sr 3d", "reference": "strontium, in space group 225"}, "method": {"name": "r²SCAN without spin–orbit coupling, with a core electron taken out of one atom in a supercell of 84 atoms, and the valence electrons relaxed (ΔSCF). Our own script subtracts the reference crystal's result", "program": "VASP 6.6.1, with our DFT code and pydefect 0.10.1 for a charged supercell's images", "known_error": "In our tests on 16 lines of oxides with a gap, 11 shifts were 0.4 to 1.5 eV above the measured ones, by 1.1 on average, and the others, which were Ti's and those of the narrow-gap Bi₂O₂Se, were up to 0.8 below them."}, "notes": ["The hole leaves the supercell charged. The screening part includes a correction of +0.66 eV for its periodic images, with the electrons' permittivity of 2.7 that our DFT code gives in r²SCAN.", "Counted from the valence band's top, as the known error's measurements of such crystals are too, a shift tells as much of that top as of the atom's charge. Counted from the Fermi level, as most spectra are, the line would lie higher by up to that top's real distance from the conduction band. The top is r²SCAN's, whose error differs between kinds of state, so a small shift between two crystals with unlike tops may be the functional's.", "The sites of Sr are numbered as the structure lists them, and a value without a site is the mean over its atoms.", "A positive shift is a higher binding energy than the reference's. The initial-state part is from the level's depth in the ground state, and the screening part is positive where the hole is screened less well than in the reference. Satellites, vibrations and surfaces are left out.", "The level's depth is from the crystal's own cell, and the screening part from two runs of the supercell with the same settings, with the hole and without. There the hole's atom is a species of its own, and the others may have softer PAW files.", "The reference was calculated at its measured structure.", "The remaining notes are on the crystal's structure and ground state.", "The gap in r²SCAN is typically 20 to 30% too narrow, by our tests."], "values": {"binding_energy_from_the_valence_band_top_eV": 131.23, "binding_energy_shift_eV": -2.97, "initial_state_part_eV": -5.25, "screening_part_eV": 2.28, "binding_energy_from_the_valence_band_top_by_site_eV": {"Sr1": 131.22, "Sr2": 131.23}, "binding_energy_shift_by_site_eV": {"Sr1": -2.98, "Sr2": -2.97}, "initial_state_part_by_site_eV": {"Sr1": -5.19, "Sr2": -5.3}, "screening_part_by_site_eV": {"Sr1": 2.21, "Sr2": 2.32}, "counted_from": "the valence band's top", "reference_counted_from": "the Fermi level"}, "structure": {"cell": {"a": 9.725, "c": 7.299}, "sites": [["Sr", "4f", "1/3", "2/3", -0.0003], ["Sr", "6h", 0.0143, 0.2545, 0.25], ["P", "6h", 0.4001, 0.3679, 0.25], ["O", "6h", 0.1494, 0.6688, 0.25], ["O", "6h", 0.5362, 0.1197, 0.25], ["O", "12i", 0.0845, 0.3448, 0.5789], ["F", "2a", 0, 0, 0.25]], "relaxed_in": "r²SCAN", "starting_structure": "a measured one from the Crystallography Open Database"}, "ground_state": {"method": "r²SCAN", "program": "our DFT code", "energy_above_hull_meV_per_atom": 0, "magnetic_order": "none"}, "run_times": {"this_property": ["Our DFT code, r²SCAN DFPT permittivity and Born charges with their ground state (42 atoms, 36 k-points, further k-points of its own for the field's response): 39 s on 16 vCPUs (AMD EPYC).", "pydefect, image-charge correction: 2 s on 4 vCPUs (AMD EPYC).", "Its runs, timed or not, include those on its reference."]}}